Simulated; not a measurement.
{"formula": "InP", "space_group": "F-43m", "property": "a dopant's or impurity's charge states, levels and formation energy", "of": {"defect": "Si on In's site"}, "series": ["Guests on In's site in InP (F-43m)", "Si on In's site in different crystals"], "results": {"r²SCAN+rVV10": {"method": {"name": "r²SCAN+rVV10 supercell at one k-point, searched from several starting structures in PBEsol, corrected for its size, and set against HSE06's band edges, with the energies of the states that are stable or nearly so from a larger supercell of 128 atoms at four k-points", "program": "VASP 6.6.1 for the supercells and the alignment of the band edges, and our DFT code for the host's permittivities, gap in HSE06 and competing phases, with our own scripts for the search, the relaxations and the size correction", "known_error": "As it's run here, 16 levels of single donors were 0.12 eV from measured ones on average, or 39% of their mean depth. It gave no value for 4 more, which may be the harder ones. The tests of the method as it's run here weren't blind: the calculation, and our rules for which values count, were refined after results on those cases had been seen, though nothing was fitted to them. With earlier builds and no larger supercell, a blind test missed our pass mark on 20 donors, whose depths were 0.15 eV from measured ones on average (75% of the mean depth). Formation energies were checked only for 8 interstitial 3d metals in Si, and were 0.43 eV (16%) from measured ones on average, and mostly too low.", "formation_energies": "They are VASP's, all lowered by 0.01 eV, which is our DFT code's difference from it on single points at a charge of +1, each with its own elements. That is because VASP's PAW files here are lighter."}, "values": {"host_band_gap_in_HSE06_eV": 1.42, "stable_charges": [1, 0], "transition_levels": [{"charges": "+1/0", "rests_on": "a hydrogen-like model with r²SCAN's band mass", "above_valence_band_eV": 1.41, "below_conduction_band_eV": 0.01, "kind": "shallow donor"}], "formation_energy_with_fermi_level_at_valence_band_top_eV": {"+1": -0.58, "0": 0.83}, "formation_energy_with_fermi_level_in_mid_gap_eV": 0.13, "growth_for_these_energies": {"favours_the_defect": "most", "chemical_potentials_from_elements_at_0_K_eV": {"Si": 0.0, "In": -0.36}, "in_equilibrium_with": ["solid SiP from the Materials Project"]}}, "bader_charges": {"method": "Bader's partition of r²SCAN+rVV10's density in our DFT code, on VASP's structures and spins, in units of e. They are usually much smaller than formal charges.", "by_the_cell's_charge": {"+1": {"guest": 1.92, "atom_that_it_replaces": 0.97, "nearest_neighbours": [{"element": "P", "count": 4, "mean_charge": -1.13, "in_the_perfect_crystal": -0.97}]}}}, "second_code": {"method": "Our DFT code repeated the stable states in r²SCAN+rVV10 as single points on VASP's structures and spins, with its own PAW files and its own energies of the elements. It then searched each for a lower electronic state, with the spin free and the atoms held. The structures, the band edges, any change in a larger supercell and any hydrogen-like estimate are taken from the first calculation, so those aren't checked.", "formation_energy_from_the_elements_in_mid_gap": {"VASP_eV": 0.5, "dft_eV": 0.49, "difference_as_percent": -1.4}, "search_by_charge": {"+1": "It found no state more than 0.05 eV lower."}}}, "HSE06": {"method": {"name": "HSE06 supercell at one k-point, with the atoms relaxed from where r²SCAN+rVV10 left them after a search in PBEsol, and corrected for its size, with r²SCAN+rVV10's changes of energy in a larger supercell of 128 atoms at four k-points", "program": "Our DFT code, after the semilocal runs in VASP 6.6.1, with our own scripts for the search, the relaxations and the size correction", "known_error": "As it's run here, 19 levels of single donors were 0.10 eV from measured ones on average, or 32% of their mean depth. It gave no value for 1 more, which may be the harder ones. The tests of the method as it's run here weren't blind: the calculation, and our rules for which values count, were refined after results on those cases had been seen, though nothing was fitted to them. With an earlier build of VASP, no larger supercell and the atoms held, a blind test missed our pass mark on 20 donors, whose depths were 0.13 eV from measured ones on average (59% of the mean depth)."}, "values": {"host_band_gap_eV": 1.42, "stable_charges": [1, 0], "transition_levels": [{"charges": "+1/0", "rests_on": "a hydrogen-like model with r²SCAN's band mass", "above_valence_band_eV": 1.42, "below_conduction_band_eV": 0.0, "kind": "shallow donor"}]}}, "DD-RSH-CAM": {"method": {"name": "DD-RSH-CAM supercell at one k-point, with the atoms relaxed from where r²SCAN+rVV10 left them after a search in PBEsol, and corrected for its size, with r²SCAN+rVV10's changes of energy in a larger supercell of 128 atoms at four k-points", "program": "Our DFT code, after the semilocal runs in VASP 6.6.1, with our own scripts for the search, the relaxations and the size correction", "known_error": "As it's run here, 20 levels of single donors were 0.15 eV from measured ones on average, or 50% of their mean depth, and mostly too deep. The tests of the method as it's run here weren't blind: the calculation, and our rules for which values count, were refined after results on those cases had been seen, though nothing was fitted to them. With an earlier build of VASP, no larger supercell and the atoms held, a blind test missed our pass mark on 17 donors, whose depths were 0.19 eV from measured ones on average (79% of the mean depth)."}, "values": {"host_band_gap_eV": 1.45, "stable_charges": [1, 0], "transition_levels": [{"charges": "+1/0", "rests_on": "a hydrogen-like model with r²SCAN's band mass", "above_valence_band_eV": 1.45, "below_conduction_band_eV": 0.0, "kind": "shallow donor"}]}}}, "agreement": "The functionals r²SCAN+rVV10, HSE06 and DD-RSH-CAM agree that this defect can turn positive (a donor level), and that it is stable at a charge of +1 and 0. A level counts here however deep it is, and needn't dope the crystal. The one level that can be compared is (+1/0): r²SCAN+rVV10, HSE06 and DD-RSH-CAM make it shallow by the same hydrogen-like model, and differ by 1% of the gap. These results aren't independent: the hybrids start from r²SCAN+rVV10's structures and spins, or from each other's, and try no other charge, and r²SCAN+rVV10 takes HSE06's band edges.", "formation_energy_from_the_elements_in_mid_gap": {"about": "The guest comes from its element at 0 K, and any atom that it replaces returns to its own, so no compound limits their chemical potentials. The Fermi level is in the middle of HSE06's gap, and each method has its own lowest charge there. The elements have r²SCAN's structures and magnetic orders in each method, but for weak moments and moves worth under 0.05 eV, and any change that r²SCAN found in a larger supercell is added in each. Unless it's noted otherwise, the r²SCAN and rev-vdW-DF2 values are VASP's, shifted by our DFT code's difference from it on single points in r²SCAN. The HSE06 value comes from the same code and supercells as its levels, with no dispersion forces. The rev-vdW-DF2 value comes from single points in VASP on r²SCAN's structures and spins, at each charge within 0.5 eV of the lowest in r²SCAN. HSE06's and rev-vdW-DF2's formation energies haven't been checked against measurements.", "r²SCAN+rVV10": {"program": "VASP, shifted towards our DFT code", "charge": 1, "energy_eV": 0.49}, "HSE06": {"program": "our DFT code", "charge": 1, "energy_eV": 0.42, "by_charge_with_fermi_level_at_valence_band_top_eV": {"+1": -0.29}}, "rev-vdW-DF2": {"program": "VASP, shifted towards our DFT code", "charge": 1, "energy_eV": 0.16}, "agreement": {"on_the_sign": "they agree", "spread_eV": 0.33, "spread_as_percent_of_the_mean_size": 93}}, "explaining_quantities": {"about": "These are for the first supercell, and the charges that came out stable, except those whose energy is only an estimate. Each functional relaxes from the last one's structure, and stops once it's predicted to gain under 8 meV more (16 in r²SCAN, after its first step), so distances may be a few hundredths of an Å off its own minimum, or still the last one's. One k-point can split bonds that should be equal, by as much as 6% for a soft centre in a narrow gap, and so a splitting of that size doesn't show a real distortion. A guest's move off its site may be false too. Orbitals are Kohn–Sham ones at the supercell's one k-point, which misses the band edges, and count from that functional's own valence-band top with no correction for the cell's charge, so they aren't transition levels. The nearest atoms needn't all be bonded.", "host_band_edges_on_r²SCAN+rVV10's_structure_with_the_mean_potentials_aligned": {"r²SCAN+rVV10": {"valence_band_top_eV": 0.0, "conduction_band_bottom_eV": 1.06}, "HSE06": {"valence_band_top_eV": -0.24, "conduction_band_bottom_eV": 1.18}}, "host_static_permittivity_in_r²SCAN_principal_values": [12.5, 12.5, 12.5], "r²SCAN+rVV10": {"moments_and_shares": "within VASP's atomic spheres", "nearest_atoms_of_the_replaced_atom_Å": {"P": [2.54, 2.55, 2.55, 2.55]}, "by_charge": {"+1": {"no_atom_moved_in_this_functional": true, "nearest_atoms_Å": {"P": [2.31, 2.31, 2.31, 2.31]}, "guest_off_its_site_Å": 0.02, "largest_move_of_a_host_atom_Å": 0.25, "the_cell's_moment_μB": 0, "highest_filled_orbital": {"eV": -0.16, "percent_on_the_guest": 0}, "lowest_empty_orbital": {"eV": 1.66, "percent_on_the_guest": 14}}}}, "HSE06": {"moments_and_shares": "Hirshfeld's and Voronoi's, in our DFT code", "nearest_atoms_of_the_replaced_atom_Å": {"P": [2.54, 2.55, 2.55, 2.55]}, "by_charge": {"+1": {"nearest_atoms_Å": {"P": [2.32, 2.32, 2.32, 2.32]}, "guest_off_its_site_Å": 0.01, "largest_move_of_a_host_atom_Å": 0.23, "the_cell's_moment_μB": 0, "highest_filled_orbital": {"eV": -0.21, "percent_on_the_guest": 0}, "lowest_empty_orbital": {"eV": 2.16, "percent_on_the_guest": 11}}}}, "DD-RSH-CAM": {"moments_and_shares": "Hirshfeld's and Voronoi's, in our DFT code", "nearest_atoms_of_the_replaced_atom_Å": {"P": [2.54, 2.55, 2.55, 2.55]}, "by_charge": {"+1": {"no_atom_moved_in_this_functional": true, "nearest_atoms_Å": {"P": [2.31, 2.31, 2.31, 2.31]}, "guest_off_its_site_Å": 0.02, "largest_move_of_a_host_atom_Å": 0.25, "the_cell's_moment_μB": 0, "highest_filled_orbital": {"eV": -0.2, "percent_on_the_guest": 0}, "lowest_empty_orbital": {"eV": 2.2, "percent_on_the_guest": 11}}}}}, "structure": {"host": {"relaxed_in": "r²SCAN+rVV10", "relaxed_by": "our DFT code", "cell": {"a": 5.886}, "sites": [["In", "4a", 0, 0, 0], ["P", "4c", 0.25, 0.25, 0.25]], "starting_structure": "a measured one from the Crystallography Open Database"}, "defect_in_r²SCAN+rVV10": {"supercell_vectors_Å": [[-8.829, 0.0, 8.829], [0.0, 8.829, 8.829], [-8.829, 8.829, 0.0]], "the_16_nearest_atoms_from_the_guest_by_charge_Å": {"+1": [["P", -1.33, 1.34, -1.33], ["P", 1.33, 1.35, 1.32], ["P", -1.34, -1.33, 1.34], ["P", 1.34, -1.32, -1.34], ["In", -2.92, -2.9, -0.03], ["In", 2.92, -2.9, 0.02], ["In", -0.02, -2.9, -2.93], ["In", -2.91, 0.05, 2.91], ["In", 0.02, -2.91, 2.92], ["In", 2.92, 0.0, 2.91], ["In", 2.92, 0.05, -2.92], ["In", -2.92, 0.01, -2.93], ["In", 2.91, 2.94, -0.03], ["In", 0.02, 2.93, -2.92], ["In", -0.03, 2.94, 2.91], ["In", -2.92, 2.94, 0.02]]}}}, "notes": {"on all the methods": ["Charges from +1 to −3 were calculated, in a supercell of 54 atoms whose images lie 12.5 Å apart. There, at one mean-value k-point, away from Γ, VASP relaxed 28 defect structures with PBEsol, and then, with r²SCAN+rVV10, the best at each charge that the defect held. A relaxation stops, often at its first step in the second functional, once it is predicted to gain under 4 meV more in the first or 8 meV in the second (16 after its first step), and that gain is counted. One that runs out of steps may have up to 50 meV left. The size correction (after Kumagai and Oba) uses a static permittivity of 12.5. Of the structures in PBEsol, 8 began from random distortions, at charges of +1 and 0. Where PBEsol left other forms near the best there, the lowest few were relaxed in r²SCAN+rVV10 too. That stage found no clearly lower state that is counted.", "Only the nearest neighbours are listed, so longer bonds may be left out.", "Every value leaves out spin–orbit coupling, which in r²SCAN+rVV10 narrows the host's gap by 0.03 eV (3%).", "The host was relaxed with its symmetry kept. On a coarser k-mesh that both codes took, VASP's gap with the supercell's PAW files differs from our DFT code's in HSE06 by −0.004 eV (−0.2%), and in DD-RSH-CAM by −0.016 eV (−1.1%).", "DD-RSH-CAM's share of exact exchange comes from the electronic permittivity in r²SCAN, and wasn't made self-consistent. Fitted to the screening in the random-phase approximation on r²SCAN's bands, its inverse range is 1.20 Å⁻¹.", "The search can still miss a lower structure. In 91 settled defects of a random sample, twelve further random starting structures at each charge that they held lowered the least energy at some Fermi level by over 0.1 eV in 11, in r²SCAN's first supercell. The median of those falls was 0.4 eV (17% of the gap), and the largest 1.9 eV. Counting unstable charges too, 27 of 424 states fell by over 0.1 eV. This record's values include no such further random structures.", "To scale any error here, 0.1 eV is 7.1% of this crystal's gap in HSE06. The tests and other runs of ours that the methods' notes cite mostly used earlier builds of the programs."], "on r²SCAN+rVV10": ["Aligned by the mean electrostatic potential, HSE06's valence-band top lies 0.24 eV below r²SCAN+rVV10's, and its conduction-band bottom 0.12 eV above r²SCAN+rVV10's, whose gap is 1.06 eV with the supercell's settings. Unless it is said below, a deep level stays put while those edges move, so its depth changes by that edge's shift.", "With r²SCAN+rVV10, VASP also relaxed the states that are stable or nearly so in a larger supercell, of 128 atoms whose images lie 16.6 Å apart, and corrected them likewise. That changed their energies by −0.10 eV at +1. In that cell they and the perfect crystal were last relaxed with four k-points in place of one, which by itself changed their energies by up to 0.01 eV. The results include those changes, while the structures are the first cell's. Any other charge takes the change of the nearest one that was repeated. Counting from the valence-band top, the first cell alone gave (+1/0) shallow, under 0.01 eV from the conduction-band bottom by a hydrogen-like model. A still larger cell might move the formation energy by up to as much again, either way.", "The level (+1/0) is shallow: no deeper state of its electron was found by a search that began in PBEsol, and a hydrogen-like model with a calculated band mass of 0.097 free-electron masses binds it by under 0.01 eV.", "At a charge of +1, it has 4 P at 2.31 Å, where In had 4 P at 2.55 Å.", "With the Fermi level at the valence-band top, the formation energy is 3.29 eV at a charge of −1, 5.92 eV at −2 and 8.46 eV at −3. By these runs those charges are never stable, and in a larger cell the defect may not keep them.", "With the Fermi level less than 0.58 eV above the valence-band top its energy is below zero, so it would form until it had pushed the Fermi level back.", "The chemical potentials rest on energies at 0 K in r²SCAN+rVV10, by our DFT code, of the elements, the host and any competing phases, each relaxed within its symmetry and searched for lower magnetic states in small cells. Those phases were picked from lists of known and predicted crystals by earlier calculations and learned potentials' estimates, so one may have been missed. Unmeasured cells that seem to be only the host with a little of the guest weren't counted.", "The formation energy depends only on the difference between the two chemical potentials, and other pairs may give the same."], "on HSE06": ["Our DFT code then relaxed the perfect cell and five of the defect's structures in HSE06, on the same lattice but without dispersion forces. The perfect cell's atoms hardly moved. The valence-band top is the perfect cell's highest level, moved by HSE06's step from its k-point to the true top, and the gap of 1.4 eV is HSE06's by our DFT code.", "At each structure's end our DFT code searched for a lower electronic state, with the net spin free. The atoms were held in that search, so it can miss a state that is lower only once they have moved. For the states that count it found none more than 0.03 eV lower.", "With r²SCAN+rVV10, VASP also relaxed the states that are stable or nearly so in a larger supercell, of 128 atoms whose images lie 16.6 Å apart, and corrected them likewise. That changed their energies by −0.10 eV at +1. In that cell they and the perfect crystal were last relaxed with four k-points in place of one, which by itself changed their energies by up to 0.01 eV. HSE06 wasn't run in that cell, and its energies at those charges are given the same changes. Any other charge takes the change of the nearest one that was repeated.", "As the Fermi level rises through the gap, the defect's charge goes from +1 to 0. (+1/0) is shallow: no deeper state of its electron was found, and a hydrogen-like model with a calculated band mass of 0.097 free-electron masses binds it by under 0.01 eV. No negative state was found to be stable in the gap.", "Counting from the valence-band top, the study from r²SCAN+rVV10's energies, in the same gap, has (+1/0) shallow, under 0.01 eV from the conduction-band bottom by a hydrogen-like model.", "At a charge of +1, it has 4 P at 2.32 Å, where In had 4 P at 2.55 Å.", "The defect's own relaxation in HSE06 gained 0.01 eV at +1, 0.01 eV at 0, 0.03 eV at −1, 0.02 eV at −2 and 0.02 eV at −3.", "A shallow level's depth isn't the hybrid's own, since the model takes the mass and permittivity that the study in r²SCAN used."], "on DD-RSH-CAM": ["Our DFT code then relaxed the perfect cell and five of the defect's structures in DD-RSH-CAM, on the same lattice but without dispersion forces. The perfect cell's atoms hardly moved. The valence-band top is the perfect cell's highest level, moved by DD-RSH-CAM's step from its k-point to the true top, and the gap of 1.5 eV is DD-RSH-CAM's by our DFT code. DD-RSH-CAM's share of exact exchange falls from 100% at short range to 10% at long range, which is the inverse of the crystal's electronic permittivity, and is half way between at 0.4 Å.", "At each structure's end our DFT code searched for a lower electronic state, with the net spin free. The atoms were held in that search, so it can miss a state that is lower only once they have moved. For the states that count it found none more than 0.03 eV lower.", "With r²SCAN+rVV10, VASP also relaxed the states that are stable or nearly so in a larger supercell, of 128 atoms whose images lie 16.6 Å apart, and corrected them likewise. That changed their energies by −0.10 eV at +1. In that cell they and the perfect crystal were last relaxed with four k-points in place of one, which by itself changed their energies by up to 0.01 eV. DD-RSH-CAM wasn't run in that cell, and its energies at those charges are given the same changes. Any other charge takes the change of the nearest one that was repeated.", "As the Fermi level rises through the gap, the defect's charge goes from +1 to 0. (+1/0) is shallow: no deeper state of its electron was found, and a hydrogen-like model with a calculated band mass of 0.097 free-electron masses binds it by under 0.01 eV. No negative state was found to be stable in the gap.", "Counting from the valence-band top, the study from r²SCAN+rVV10's energies, in HSE06's gap of 1.4 eV, has (+1/0) shallow, under 0.01 eV from the conduction-band bottom by a hydrogen-like model.", "At a charge of +1, it has 4 P at 2.31 Å, where In had 4 P at 2.55 Å.", "The defect's own relaxation in DD-RSH-CAM gained 0.00 eV at +1, 0.01 eV at 0, 0.01 eV at −1, 0.01 eV at −2 and 0.01 eV at −3.", "A shallow level's depth isn't the hybrid's own, since the model takes the mass and permittivity that the study in r²SCAN used."]}, "run_times": ["HSE06 single point, with a search for lower states, in our DFT code (54 atoms): 141 s on 8 vCPUs (AMD EPYC).", "HSE06 relaxation, with a search for lower states, in our DFT code (54 atoms): 51 s on 8 vCPUs (AMD EPYC).", "HSE06 band edges of the host in our DFT code (2 atoms): 5 s on 16 vCPUs (AMD EPYC).", "HSE06 relaxation, with a search for lower states, in our DFT code, 5 runs (54 atoms): 12 to 37 s each on one H200.", "DD-RSH-CAM single point, with a search for lower states, in our DFT code (54 atoms): 185 s on 8 vCPUs (AMD EPYC).", "DD-RSH-CAM relaxation, with a search for lower states, in our DFT code (54 atoms): 76 s on 8 vCPUs (AMD EPYC).", "DD-RSH-CAM band edges of the host in our DFT code (2 atoms): 6 s on 16 vCPUs (AMD EPYC).", "DD-RSH-CAM relaxation, with a search for lower states, in our DFT code, 5 runs (54 atoms): 16 to 36 s each on one H200.", "HSE06 single point of a reference in our DFT code, 2 runs (1 to 2 atoms): 7 to 15 s each on 8 vCPUs (AMD EPYC).", "r²SCAN+rVV10 single point, with a search for lower states, in our DFT code, 2 runs (54 atoms): 41 to 48 s each on 8 vCPUs (AMD EPYC).", "r²SCAN+rVV10 single point of a reference in our DFT code, 2 runs (1 to 2 atoms): 3 to 5 s each on 8 vCPUs (AMD EPYC)."]}